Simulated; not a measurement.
{"formula": "Nb3Zn3N", "space_group": "Fd-3m", "property": "plasma frequency and Fermi velocity", "method": {"name": "r²SCAN", "program": "The DFT code and BoltzTraP2 26.3.1", "known_error": "In our tests on 28 metals, its plasma frequencies missed the measured ones by 13% in the median and were mostly too high, most of all in the magnets Fe and FeSn, at 1.7 and 2.6 times the measured."}, "notes": ["BoltzTraP2 interpolated the bands from 56 irreducible k-points. The sums over the Fermi surface are at 300 K, without spin–orbit coupling. The plasma frequency is Drude's, unscreened. All electrons are taken to have one mean free path λ, which isn't calculated. Correlations that make electrons heavier are left out."], "structure": {"origin_choice": 2, "cell": {"a": 11.621}, "sites": [["Nb", "48f", 0.4431, 0.125, 0.125], ["Zn", "16c", 0, 0, 0], ["Zn", "32e", 0.2067, 0.2067, 0.2067], ["N", "16d", 0.5, 0.5, 0.5]], "relaxed_in": "r²SCAN", "starting_structure": "a calculated one from the Materials Project"}, "values": {"plasma_frequency_eV": 2.16, "rms_fermi_velocity_1e5_m_per_s": 1.95, "resistivity_times_mean_free_path_1e-16_ohm_m2": 22.7}, "ground_state": {"method": "r²SCAN", "program": "dft", "energy_above_hull_meV_per_atom": 0, "magnetic_order": "none"}, "notes_on_the_results": {"notes": ["On their own k-mesh, these sums have 0.66 states per eV and atom at the Fermi level."]}, "run_times": {"this_property": ["r²SCAN single point with band energies, 5 runs (28 atoms, 5×5×5 k-mesh): from 12 s (bands at 16 k-points) to 87 s (bands at 320 k-points) on 16 vCPUs (AMD EPYC), summing to 3.3 min.", "BoltzTraP2, band interpolation and Boltzmann transport, 3 runs (28 atoms, 9 bands): from 3 s (16 irreducible k-points) to 3 s (56 irreducible k-points) on 4 vCPUs (AMD EPYC), summing to 9 s.", "Together these used 53 vCPU-minutes."]}}